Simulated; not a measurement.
{"reaction": "SiH3(OMe) → SiH4 + HCHO", "what": "β-Hydride elimination from OMe in methoxysilane, in the gas", "ligands": {"OMe": "methoxo"}, "about": "Each species is calculated as one uncharged molecule in vacuum, in its lowest form found, whatever its form in a real solid, liquid or vapour. Molecules are chosen to fill series, and some have never been made.", "series": ["β-Hydride elimination from OMe in MH3(OMe), in the gas", "β-Hydride elimination from X in SiH3X, in the gas", "β-Hydride elimination from OMe in Si(OMe)Z3, in the gas"], "method": {"program": "The DFT code, in Gaussian basis sets, with all electrons and scalar relativity (X2C).", "structures": "Shapes, conformers and spins were searched with the learned potential OrbMol-v2. The lowest few of each spin were then relaxed in PBE0-D3(BJ), which also gave the harmonic vibrations. That used x2c-TZVPPall on C and H, and the energies' basis on other atoms.", "energies": "Single points on those structures, each with a search for lower electronic states, in x2c-TZVPPall (quadruple zeta from K on) with added diffuse functions, and with no counterpoise correction. Open shells are unrestricted, and so is a singlet where that lowers it. Each species has the spin that is lowest in ωB97M-V, which is the main method. ωB97M(2) is a double hybrid.", "CCSD(T)": "On restricted Hartree–Fock orbitals, in x2c-TZVPPall, plus MP2's change on going to x2c-QZVPPall with added diffuse functions. Hf to Hg instead have cc-pwCVTZ-PP and cc-pwCVQZ-PP, with core potentials. The valence is correlated, with any shells just under it, and the rest is frozen. It isn't extrapolated to a complete basis.", "thermal_terms": "An ideal gas at 1 bar, of rigid rotors with PBE0-D3(BJ)'s unscaled harmonic vibrations. The entropy of modes under about 100 cm⁻¹ is damped by Grimme's formula. Only one conformer counts, so entropies and free energies of floppy molecules are rough. All the methods share these terms, and the spin–orbit shift.", "charges_and_bond_orders": "Intrinsic charges and spin populations come from the DFT code's own form of intrinsic atomic orbitals, and bond orders are Wiberg–Mayer indices in similar orbitals.", "spin_orbit_coupling": "Only degenerate radicals' first-order lowering is counted, from their PBE0 orbitals, or for a free atom from the DFT code's built-in PBE atom."}, "check_against_measurements": "This kind of step is unchecked, as the check had no such case. On 16 measured enthalpies of reductive elimination (of H2, CH4, SiH4 or a halogen, mostly from groups 13 and 14), ωB97M-V is off by a mean of 11 kJ/mol (3.7%), and passes the marks that were set beforehand.", "check_of_the_search": "Of 139 random reactions that were searched again, with 2.5 times the effort and other random starts, 0 of 263 species and 2 of 32 saddles came out over 4 kJ/mol lower. The largest fall in a barrier was 41 kJ/mol (13%). The reaction enthalpies moved by a mean of 0.1 kJ/mol (0.04%). That leaves out 1 whose repeat hadn't ended.", "products_less_reactants": {"enthalpy_at_298_K_kJ_per_mol": {"ωB97M-V": 169.3, "PBE0-D3(BJ)": 174.0, "r²SCAN-D4": 173.1, "ωB97M(2)": 166.9, "CCSD(T)": 167.0}, "agreement": "The 5 values agree on its sign. They span 7 kJ/mol, or 4% of ωB97M-V's.", "its_parts_kJ_per_mol": {"ωB97M-V electronic energy": 189.6, "spin–orbit shift": 0.0, "PBE0-D3(BJ) zero-point energy": -24.5, "heating to 298 K": 4.2}, "PBE0-D3(BJ)_entropy_at_298_K_J_per_mol_K": 127, "ωB97M-V_Gibbs_energy_at_1_bar_kJ_per_mol": {"298 K": 132, "500 K": 105, "700 K": 79}, "D3(BJ)_dispersion's_part_of_PBE0's_value_kJ_per_mol": 5.1}, "barrier": {"path": "One step, in the reactant's spin, in which a hydrogen moves from the ligand's β carbon to the centre, through a four-membered ring. No other mechanism was searched, and one may be faster.", "search": "It's the lowest found in 16 tries with the learned potential OrbMol-v2, refined in PBE0-D3(BJ). It was followed downhill to both sides in PBE0-D3(BJ) too.", "check_against_measurements": "This reaction counts as unchecked, as the check had too few cases like it. A check on 9 measured activation energies (of β-hydride elimination from alkyls of B, Al and Ga, and of the decay of SiH4, Si2H6 and GeH4) missed its marks, as only 5 gave a saddle in PBE0. With ωB97M-V added for such saddles, 9 of the same cases give one, and ωB97M-V is off by a mean of 10 kJ/mol (6.3%), and most on Si2H6, whose saddle lies under its products. Its changes between like molecules are 83% off, and too few are clear for a verdict.", "from_the_separate_reactants_to_the_saddle_without_tunnelling": {"enthalpy_at_298_K_kJ_per_mol": {"ωB97M-V": 307.3, "PBE0-D3(BJ)": 295.4, "r²SCAN-D4": 293.0, "ωB97M(2)": 312.8, "CCSD(T)": 315.6}, "agreement": "The 5 values agree on its sign. They span 23 kJ/mol, or 7% of ωB97M-V's.", "its_parts_kJ_per_mol": {"ωB97M-V electronic energy": 322.8, "spin–orbit shift": 0.0, "PBE0-D3(BJ) zero-point energy": -14.2, "heating to 298 K": -1.4}, "PBE0-D3(BJ)_entropy_at_298_K_J_per_mol_K": -10, "ωB97M-V_Gibbs_energy_at_1_bar_kJ_per_mol": {"298 K": 310, "500 K": 312, "700 K": 314}, "D3(BJ)_dispersion's_part_of_PBE0's_value_kJ_per_mol": -0.8}, "saddle_in_PBE0-D3(BJ)": {"imaginary_wavenumber_cm⁻¹": 681, "breaking": [{"bond": "C–H", "length_Å": 1.439, "order": 0.39}, {"bond": "Si–O", "length_Å": 2.112, "order": 0.18}], "forming": [{"bond": "Si–H", "length_Å": 1.6, "order": 0.45}], "moving_hydrogen's_intrinsic_charge_e": -0.04, "centre's_intrinsic_charge_e": 0.78, "atoms_Å": "Si 0.000 0.000 0.000; H -1.015 0.607 -0.879; H 0.817 1.181 0.475; H 1.016 -0.999 -0.377; C -1.376 -1.387 1.145; O -1.295 -1.666 -0.098; H -0.866 -2.020 1.892; H -2.284 -0.907 1.549; H -0.563 -0.247 1.477"}}, "rates": {"method": "Transition-state theory for this one path, with no tunnelling or recrossing. It's capped where the step or its reverse would outrun the collisions of hard spheres 5 Å across. It's the forward rate alone, in the high-pressure limit, so a small molecule at a reactor's pressure can be far slower, and a surface far faster. The rates aren't checked against measurements, and an error of 10 kJ/mol changes one 8-fold at 300 °C. The methods share their entropies, whose error can be tenfold too, and isn't in the spread.", "200 °C": {"log10_of_the_rate_per_s": {"ωB97M-V": -21.5, "PBE0-D3(BJ)": -20.1, "r²SCAN-D4": -19.9, "ωB97M(2)": -22.1, "CCSD(T)": -22.4}, "spread_across_methods_in_powers_of_ten": 2.5, "in_ωB97M-V": {"set_by": "the saddle", "ΔH_kJ_per_mol": 307, "log10_of_the_prefactor_of_exp(−ΔH/RT)_per_s": 12.4}}, "300 °C": {"log10_of_the_rate_per_s": {"ωB97M-V": -15.5, "PBE0-D3(BJ)": -14.4, "r²SCAN-D4": -14.2, "ωB97M(2)": -16.0, "CCSD(T)": -16.2}, "spread_across_methods_in_powers_of_ten": 2.1, "in_ωB97M-V": {"set_by": "the saddle", "ΔH_kJ_per_mol": 307, "log10_of_the_prefactor_of_exp(−ΔH/RT)_per_s": 12.5}}, "400 °C": {"log10_of_the_rate_per_s": {"ωB97M-V": -11.2, "PBE0-D3(BJ)": -10.3, "r²SCAN-D4": -10.1, "ωB97M(2)": -11.7, "CCSD(T)": -11.9}, "spread_across_methods_in_powers_of_ten": 1.8, "in_ωB97M-V": {"set_by": "the saddle", "ΔH_kJ_per_mol": 306, "log10_of_the_prefactor_of_exp(−ΔH/RT)_per_s": 12.5}}}, "species": [{"species": "SiH3(OMe)", "name": "methoxysilane", "formula": "CH6OSi", "spin": "singlet", "starts_relaxed": {"by the learned potential": 16, "by DFT, until clearly higher": 1}, "in_PBE0-D3(BJ)": {"bonds_to_the_centre": [{"ligand": "H", "count": 2, "distances_Å": {"Si–H": 1.489}, "bond_order": 0.91, "relaxed_force_constant_N_per_m": 276, "ligand's_intrinsic_charge_e": -0.16}, {"ligand": "H", "count": 1, "distances_Å": {"Si–H": 1.479}, "bond_order": 0.95, "relaxed_force_constant_N_per_m": 291, "ligand's_intrinsic_charge_e": -0.13}, {"ligand": "OMe", "count": 1, "distances_Å": {"Si–O": 1.642}, "bond_order": 0.79, "relaxed_force_constant_N_per_m": 468, "ligand's_intrinsic_charge_e": -0.45}], "angles_degrees": {"H–Si–H": [108, 110], "H–Si–O": [107, 111]}, "centre's_charge_e": {"intrinsic": 0.91, "Bader": 2.86}, "dipole_moment_D": 1.08, "highest_filled_level_eV": -8.21, "orbital_gap_eV": 8.01, "zero_point_energy_kJ_per_mol": 175.9, "entropy_at_298_K_J_per_mol_K": 297, "strongest_harmonic_infrared_bands_[cm⁻¹,km/mol]": [[953, 134], [974, 188], [1150, 164], [2197, 238], [2254, 102]], "atoms_Å": "Si 0.000 0.000 0.000; H -0.521 1.389 -0.130; H 0.545 -0.158 1.377; H 1.055 -0.252 -1.005; C -2.361 -1.144 0.496; O -1.189 -1.097 -0.285; H -2.133 -1.347 1.548; H -2.991 -1.948 0.117; H -2.921 -0.204 0.435"}}, {"species": "SiH4", "name": "silane", "formula": "H4Si", "spin": "singlet", "starts_relaxed": {"by the learned potential": 16, "by DFT, until clearly higher": 3}, "in_PBE0-D3(BJ)": {"bonds_to_the_centre": [{"ligand": "H", "count": 4, "distances_Å": {"Si–H": 1.484}, "bond_order": 0.98, "relaxed_force_constant_N_per_m": 286, "ligand's_intrinsic_charge_e": -0.11}], "angles_degrees": {"H–Si–H": [109]}, "centre's_charge_e": {"intrinsic": 0.46, "Bader": 2.68}, "dipole_moment_D": 0.0, "highest_filled_level_eV": -9.85, "orbital_gap_eV": 9.75, "zero_point_energy_kJ_per_mol": 81.3, "entropy_at_298_K_J_per_mol_K": 205, "strongest_harmonic_infrared_bands_[cm⁻¹,km/mol]": [[904, 364], [2238, 315]], "atoms_Å": "Si 0.000 0.000 0.000; H -0.189 -1.051 -1.030; H -1.316 0.583 0.359; H 0.622 -0.597 1.207; H 0.883 1.065 -0.537"}}, {"species": "HCHO", "name": "formaldehyde", "formula": "CH2O", "smiles": "C=O", "spin": "singlet"}], "run_times": ["search over shapes, conformers and spins, with the learned potential OrbMol-v2, 3 runs (4 to 9 atoms): 9 to 38 s each on 4 vCPUs (AMD EPYC, Intel Xeon).", "PBE0-D3(BJ) relaxations and vibrations, in the DFT code, 3 runs (4 to 9 atoms): 8 to 14 s each on 4 vCPUs (AMD EPYC).", "single points in four functionals, with PBE0's charges and bond orders, in the DFT code, 4 runs (4 to 9 atoms): 11 to 39 s each on 4 vCPUs (AMD EPYC).", "CCSD(T) in a triple-zeta basis, and MP2 in a quadruple-zeta one, in the DFT code, 2 runs (9 atoms): 10 to 17 s each on 8 vCPUs (AMD EPYC).", "CCSD(T) in a triple-zeta basis, and MP2 in a quadruple-zeta one, in the DFT code, 2 runs (4 to 5 atoms): 3 to 4 s each on 4 vCPUs (AMD EPYC).", "search for the saddle point, with the learned potential OrbMol-v2 (9 atoms): 67 s on 4 vCPUs (AMD EPYC).", "PBE0-D3(BJ) saddle search and vibrations, in the DFT code (9 atoms): 87 s on 4 vCPUs (AMD EPYC)."]}